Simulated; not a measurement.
{"formula": "Gd2TeSe2", "space_group": "Immm", "property": "effective masses", "method": {"name": "r²SCAN+rVV10 without spin–orbit coupling or phonons, as the bare bands' conductivity masses, averaged over each edge's carriers at 300 K", "program": "The DFT code and BoltzTraP2 26.3.1", "known_error": "We have no test on magnets, whose masses depend strongly on the functional."}, "notes": ["A carrier's mass is the harmonic mean over directions.", "The distance to the next band is the least at one k-point, among the states within 0.1 eV of the edge.", "Spin–orbit coupling on its heavy atoms can change the masses markedly.", "The moments are held in their order, which a real crystal may have lost at 300 K. Another order, even of nearly the same energy, can halve or double a heavy mass.", "The remaining notes are on the crystal's structure and ground state.", "The gap in r²SCAN+rVV10 is typically 20 to 30% too narrow, by our tests.", "With spin–orbit coupling a gap in r²SCAN+rVV10 is usually too narrow, so it needn't be nearer the real one than the gap without.", "r²SCAN+rVV10 can choose the wrong magnetic order, or give one to a crystal that really has none."], "values": {"electron_mass_mₑ": 0.58, "electron_masses_by_direction_mₑ": {"along a": 0.29, "along c": 0.82, "along b": 1.9}, "electron_density_of_states_mass_mₑ": 0.7, "effective_density_of_conduction_states_at_300_K_per_cm3": 1.5e+19, "distance_to_the_next_conduction_band_of_its_spin_eV": 0.17, "hole_mass_mₑ": 0.66, "hole_masses_by_direction_mₑ": {"along c": 0.36, "along a": 0.79, "along b": 2.0}, "hole_density_of_states_mass_mₑ": 1.1, "effective_density_of_valence_states_at_300_K_per_cm3": 3.1e+19, "distance_to_the_next_valence_band_of_its_spin_eV": 0.0}, "structure": {"cell": {"a": 4.278, "b": 5.674, "c": 13.457}, "sites": [["Gd", "4i", 0, 0, 0.1651], ["Te", "2b", 0, 0.5, 0.5], ["Se", "4j", 0.5, 0, 0.308]], "relaxed_in": "r²SCAN+rVV10", "starting_structure": "a calculated one, made by putting other elements into a structure from the Materials Project or the Crystallography Open Database and relaxing it with the learned potential PET-OMat"}, "ground_state": {"method": "r²SCAN+rVV10", "program": "dft", "energy_above_hull_meV_per_atom": 33, "magnetic_order": "antiferromagnetic"}, "notes_on_the_results": {"notes": ["The magnetic cell is twice as large as the crystal's primitive cell. That folds the bands, so the next band can be the same one, brought from another wavevector."]}, "run_times": {"this_property": ["r²SCAN+rVV10 single point with band energies, 6 runs (10 atoms, 144 k-points, spin-polarised): from 23 s (bands at 53 k-points) to 48 s (bands at 264 k-points) on 16 vCPUs, summing to 3.5 min.", "BoltzTraP2, band interpolation and Boltzmann transport (10 atoms, 12 bands, 580 irreducible k-points): 49 s on 4 vCPUs (AMD EPYC).", "Together these used 60 vCPU-minutes."]}}